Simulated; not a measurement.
{"formula": "C9H12INO3", "space_group": "P2_1", "property": "effective masses", "method": {"name": "r²SCAN+rVV10 without spin–orbit coupling or phonons, as the bare bands' conductivity masses, averaged over each edge's carriers at 300 K", "program": "The DFT code and BoltzTraP2 26.3.1"}, "notes": ["A carrier's mass is the harmonic mean over directions.", "The distance to the next band is the least at one k-point, among the states within 0.1 eV of the edge.", "A density-of-states mass gives the effective density of states at 300 K, and can lie under the conductivity mass where a band isn't parabolic.", "Spin–orbit coupling on its heavy atoms can change the masses markedly.", "Values are capped at 50 mₑ. A heavier mass is only rough, and the interpolation's noise can make it far too light.", "Coordinates of k are in the reciprocal axes of the conventional cell.", "The remaining notes are on the crystal's structure and ground state.", "In a crystal of molecules, the gap in r²SCAN+rVV10 was typically 35 to 45% narrower than by G₀W₀ in our tests."], "values": {"electron_mass_mₑ": 6.7, "electron_masses_by_direction_mₑ": {"along b": 2.8, "along a": 12, "normal to the ab plane": "over 50"}, "electron_density_of_states_mass_mₑ": 7.0, "effective_density_of_conduction_states_at_300_K_per_cm3": 4.6e+20, "conduction_bottom_at": "near k = (0.3, 0, −0.5)", "distance_to_the_next_conduction_band_eV": 0.06, "hole_mass_mₑ": 15, "hole_masses_by_direction_mₑ": {"along b": 10, "along a": 11, "normal to the ab plane": "over 50"}, "hole_density_of_states_mass_mₑ": 9.6, "effective_density_of_valence_states_at_300_K_per_cm3": 7.5e+20, "valence_top_at": "zone-boundary point k = (0.5, 0, 0)", "distance_to_the_next_valence_band_eV": 0.03}, "structure": {"cell": {"a": 6.143, "b": 5.253, "c": 16.278, "beta": 96.08}, "sites": [["C", "2a", 0.0081, 0, 0.1163], ["C", "2a", 0.042, 0.299, 0.2303], ["C", "2a", 0.1242, 0.1891, 0.1621], ["C", "2a", 0.1587, 0.7135, 0.7475], ["C", "2a", 0.1578, 0.5146, 0.2774], ["C", "2a", 0.1922, 0.4206, 0.8606], ["C", "2a", 0.2085, 0.4631, 0.3706], ["C", "2a", 0.2767, 0.5245, 0.7921], ["C", "2a", 0.4252, 0.3209, 0.3897], ["H", "2a", 0.0739, 0.9178, 0.0631], ["H", "2a", 0.0526, 0.6836, 0.2705], ["H", "2a", 0.0794, 0.3461, 0.3925], ["H", "2a", 0.0515, 0.7757, 0.418], ["H", "2a", 0.2275, 0.7979, 0.6951], ["H", "2a", 0.2797, 0.2531, 0.1435], ["H", "2a", 0.2786, 0.6842, 0.4766], ["H", "2a", 0.287, 0.2071, 0.5616], ["H", "2a", 0.3096, 0.4724, 0.6003], ["H", "2a", 0.3005, 0.8469, 0.3902], ["H", "2a", 0.3086, 0.5633, 0.2507], ["H", "2a", 0.433, 0.4643, 0.7738], ["O", "2a", 0.2049, 0.3663, 0.5656], ["O", "2a", 0.4218, 0.9239, 0.5651], ["O", "2a", 0.4353, 0.1053, 0.3565], ["N", "2a", 0.2112, 0.7064, 0.4166], ["I", "2a", 0.371, 0.1385, 0.9307]], "relaxed_in": "r²SCAN+rVV10", "starting_structure": "a measured one from the Crystallography Open Database"}, "ground_state": {"method": "r²SCAN+rVV10", "program": "dft", "energy_above_hull_meV_per_atom": 173, "magnetic_order": "none"}, "notes_on_the_results": {"notes": ["Electrons, whose edge lies at a point near k = (0.3, 0, −0.5): 2.79 mₑ along b, 11.8 along a and 220 normal to the ab plane, with a harmonic mean of 6.70. Their density-of-states mass, with all bands and valleys, is 6.96 mₑ. At the edge's own wavevector, the next band lies 0.15 eV higher. Among the states within 0.1 eV of the edge, that vertical distance falls to about 0.06 eV.", "Holes, whose edge lies at the zone-boundary point k = (0.5, 0, 0): 9.98 mₑ along b, 11.0 along a and 330 normal to the ab plane, with a harmonic mean of 15.5. Their density-of-states mass, with all bands and valleys, is 9.60 mₑ. At the edge's own wavevector, the next band lies 0.25 eV lower. Among the states within 0.1 eV of the edge, that vertical distance falls to about 0.03 eV."], "on_the_method": {"known_error": "We have no test on crystals of molecules or on bands as narrow as its electrons' and holes', whose masses depend strongly on the functional, and whose real carriers often hop as small polarons."}}, "run_times": {"this_property": ["r²SCAN+rVV10 single point with band energies, 6 runs (52 atoms, 18 k-points): from 9 s (bands at 2 k-points) to 2.9 min (bands at 320 k-points) on 16 vCPUs (Intel Xeon), summing to 8.9 min.", "BoltzTraP2, band interpolation and Boltzmann transport (52 atoms, 6 bands, 418 irreducible k-points): 3 s on 4 vCPUs (Intel Xeon).", "Together these used 2.4 vCPU-hours."]}}